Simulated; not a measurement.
{"formula": "SrZnGe", "space_group": "P-6m2", "property": "optical response and colour of a metal", "method": {"name": "r²SCAN", "program": "dft", "known_error": "In our tests on 21 metals, its reflectance near 633 nm missed the measured one by 4 percentage points in the median, but by 19 to 28 in copper, TiN and AuAl₂, and in an earlier test by 38 in VN."}, "notes": ["The spectrum is that of independent particles, without local fields or spin–orbit coupling. The free electrons' damping isn't calculated, but taken as 0.1 eV. The transitions between bands are smeared by 0.1 eV, and their lifetimes, which would smooth peaks and dips, are left out.", "A reflectance is a flat surface's at normal incidence, and the colour is that of its mirror reflection in daylight. They and ε are means over polarisations. The film is free-standing and has that mean ε, and the sunlight is AM1.5G. The sphere is far smaller than the wavelength, and a value for a range is a mean over photon energy. The dip is the lowest clear local minimum from 390 to 750 nm, and its place is only rough.", "The lowest plasmon is taken as the first energy at which ε₁ rises through zero with an ε₂ under 2, or under 5 if that zero is sharp. The strongest peak of energy loss can lie far higher. Over 8 eV ε₁ often grazes zero, so the plasmon can be many eV wide, and another zero could have counted. Its energy hasn't been tested against measurement."], "caution": "The crystal's structure or ground state is in some doubt; see the notes after the results.", "values": {"unscreened_plasma_energy_of_free_electrons_eV": 2.71, "least_unscreened_plasma_energy_over_polarisations_eV": 1.86, "polarisation_of_plasmon_and_onset": "across c", "lowest_plasmon_eV": 11.94, "interband_onset_eV": null, "reflectance_percent": {"450 nm": 29, "550 nm": 51, "633 nm": 51, "650 nm": 50}, "permittivity_at_633_nm": {"ε1": 7.1, "ε2": 22}, "dip_in_reflectance": {"wavelength_nm": 450, "reflectance_percent": 29}, "interband_ε2": {"0.5 eV": 13, "0.75 eV": 9.4, "1 eV": 3.9, "1.25 eV": 11, "1.5 eV": 12, "2 eV": 21, "3 eV": 8.8, "5 eV": 5.9}, "colour_CIELAB": {"L*": 75, "a*": -5, "b*": 21, "C*": 22}, "sunlight_absorbed_by_an_opaque_piece_percent": 58, "daylight_through_a_10_nm_film_percent": 30, "width_of_hyperbolic_range_eV": 0.0, "absorption_of_a_small_sphere_in_water_um2_per_um3": {"400 to 700 nm": 14, "700 to 1350 nm": 3.3}, "mean_interband_ε2_from_800_to_2500_nm": 9.0}, "structure": {"cell": {"a": 4.288, "c": 4.646}, "sites": [["Sr", "1a", 0, 0, 0], ["Zn", "1d", "1/3", "2/3", 0.5], ["Ge", "1f", "2/3", "1/3", 0.5]], "relaxed_in": "r²SCAN", "starting_structure": "a calculated one from the Materials Project"}, "ground_state": {"method": "r²SCAN", "program": "dft", "energy_above_hull_meV_per_atom": 30, "magnetic_order": "none"}, "notes_on_the_results": {"notes": ["The free electrons' plasma energy is 2.71 eV (3.0 across c and 1.9 along c). The plasmon is given for light polarised across c, where the crystal conducts best. That polarisation's ε₁ first rises through zero at 0.83 eV, but with an ε₂ of 14 that is too damped to count as a plasmon. The lowest zero that is sharp, or has little loss, is the plasmon at 11.94 eV. By axis, the lowest plasmons are: none under 8 eV (a zero at 0.83 eV is too damped) across c and 0.58 eV along c.", "Up to 8 eV, the mean ε₂ of the transitions between bands has local peaks of 22 at 2.0 eV and 14 at 3.5 eV. For light polarised across c, the ε₂ of the transitions between bands is already over 1 at 0.3 eV, the lowest energy that is looked at, so no onset is given. A clear window, in which it stays under 1 just above the plasmon, is looked for only where the plasmon lies under 5 eV.", "At 633 nm, by axis, ε is 4.5 + 29i across c and 12 + 9.1i along c. Depending on the polarisation, it reflects 57% across c and 37% along c, a contrast of 20 points.", "Between 0.5 and 5 eV, a small sphere of it in water absorbs with its most prominent peak at 2.52 eV, where its cross-section for each volume is 26 μm² per μm³ and ε is −1.2 + 8.1i for the polarisation that absorbs most. By 5 eV that cross-section has risen further, to 99. The sphere's plasmon needs ε₁ near −3.5 and a small ε₂.", "From 3.47 eV to 4.92 eV, ε₁ is negative for one polarisation and positive for another, and that is the widest of several such stretches. But to count as hyperbolic it has to be larger in size than ε₂ in both, and no such range is 0.05 eV wide. Within that stretch it comes nearest at 4.08 eV, where ε is −6.2 + 11i across c and 5.6 + 10i along c.", "The remaining notes are on the crystal's structure and ground state.", "The crystal lies 30 meV per atom above another structure of this formula, one built by analogy with a form of SrZnSi, in space group P6_3/mmc."]}, "run_times": {"this_property": ["r²SCAN single point with independent-particle optics (3 atoms, 10×10×10 k-mesh, 46 bands, k·p interpolation between the k-points): 35 s on 4 vCPUs (Intel Xeon)."]}}